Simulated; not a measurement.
{"formula": "Cu3PSe2S2", "space_group": "Pmn2_1", "property": "effective masses", "method": {"name": "r²SCAN without spin–orbit coupling or phonons, as the bare bands' conductivity masses, averaged over each edge's carriers at 300 K", "program": "The DFT code and BoltzTraP2 26.3.1"}, "notes": ["A carrier's mass is the harmonic mean over directions.", "The distance to the next band is the least at one k-point, among the states within 0.1 eV of the edge.", "The remaining notes are on the crystal's structure and ground state.", "r²SCAN puts Cu's and Ag's filled d levels too high, so such a compound's gap is typically 0.6 to 1.1 eV too narrow, and can close."], "caution": "Some of these results are doubtful; see the notes after them.", "structure": {"cell": {"a": 7.371, "b": 6.509, "c": 6.238}, "sites": [["Cu", "2a", 0, 0.1721, 0], ["Cu", "4b", 0.2476, 0.3406, 0.4621], ["P", "2a", 0, 0.8188, 0.492], ["Se", "2a", 0, 0.1435, 0.6127], ["Se", "2a", 0, 0.8241, 0.1311], ["S", "4b", 0.2348, 0.6623, 0.6016]], "relaxed_in": "r²SCAN", "starting_structure": "a calculated one from the Materials Project"}, "values": {"electron_mass_mₑ": 0.34, "electron_masses_by_direction_mₑ": {"along a": 0.27, "along c": 0.39, "along b": 0.39}, "electron_density_of_states_mass_mₑ": 0.31, "effective_density_of_conduction_states_at_300_K_per_cm3": 4.4e+18, "conduction_bottom_at": "Γ", "distance_to_the_next_conduction_band_eV": 0.14, "hole_mass_mₑ": 0.91, "hole_masses_by_direction_mₑ": {"along a": 0.42, "along c": 1.6, "along b": 3.6}, "hole_density_of_states_mass_mₑ": 1.5, "effective_density_of_valence_states_at_300_K_per_cm3": 4.8e+19, "valence_top_at": "Γ", "distance_to_the_next_valence_band_eV": 0.08}, "ground_state": {"method": "r²SCAN", "program": "dft", "energy_above_hull_meV_per_atom": 18, "magnetic_order": "none"}, "notes_on_the_results": {"notes": ["The gap of these bands, 0.81 eV, is well under HSE06's with spin–orbit coupling, 1.57, so a light band's mass is probably too light."], "on_the_method": {"known_error": "These bands' gap is far from HSE06's, which our tests don't cover, and a light band's mass can then be off by a factor of two or more."}}, "run_times": {"this_property": ["r²SCAN single point with band energies, 6 runs (16 atoms, 96 k-points): from 20 s (bands at 45 k-points) to 43 s (bands at 249 k-points) on 16 vCPUs (AMD EPYC), summing to 3.3 min.", "BoltzTraP2, band interpolation and Boltzmann transport (16 atoms, 6 bands, 570 irreducible k-points): 21 s on 4 vCPUs (Intel Xeon).", "Together these used 54 vCPU-minutes."]}}